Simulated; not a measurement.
{"material": "amorphous SiO₂/largely crystalline HfO₂ with an oxide layer of 50% Bi and 50% Ca", "family": "dipole layers between amorphous silica and largely crystalline hafnia", "design": {"dopant": "Ca", "codopant": "Bi", "share": 50}, "added_cations_1e14_per_cm2": {"Bi": 3.63, "Ca": 3.63}, "method": "Learned potentials made this structure. NEP89 quenched the two films, and PET-MAD relaxed them, and then, with every mass set to 25 u, melted the middle of the stack at 5000 K, held it at 3200 K for 4.5 ps, cooled it to 1400 K in 9 ps and then to 100 K, and relaxed it. r²SCAN at 500 eV (PAW, Γ point, dipole correction) then relaxed it for up to 12 steps, towards 0.12 eV/Å. Atoms tagged 0 stayed where the potentials put them, and those tagged 2 moved as one body. The undoped stacks' and crystalline oxides' values were calculated beforehand in the DFT code, with the same PAW files. A threshold shift is the vacuum step of a blank, which is the same stack with a layer of HfO₂, less this stack's.", "check_against_measurements": "This method missed its check: for six elements, differences between mean shifts were 0.32 V off, where 0.25 was allowed and predicting no change gives 0.44. That supports a large change's direction, and not its size. The other quantities are unchecked. No measured shift was compared for Bi. No measured shift was compared for Ca.", "limits": "There is no silicon channel, gate metal or fixed charge, and the layer was put at the interface by hand. The potentials have no explicit long-range electrostatics. PET-MAD's energies favour large dipoles more than r²SCAN's do, so it probably exaggerates differences between layers. The slab's free faces can set its gap. The melt's height is fixed by an assumed volume for each oxide, which the added thickness mostly repeats.", "note": "This is one small glass. Its step scatters from glass to glass by 0.6 to 1.2 V, depending on the layer, so only the mean of many is a prediction. A state's shares are as the DFT code divides it among the atoms, and another division would give other shares.", "zero_of_the_shifts": "The blank only adds HfO₂ to HfO₂, which should shift nothing, yet its vacuum step lies 0.26 ± 0.05 V from that of the stack with no layer, for an unknown cause. So the zero of these shifts is unsure by about that much, and those from the blank were mostly more negative than the measured ones.", "threshold_shift_of_all_cells_V": {"mean": -0.897, "standard_error": 0.081, "cells": 127, "mean_from_the_stack_with_no_layer": -0.626}, "r2SCAN": {"vacuum_step_hafnia_less_silica_eV": -2.073, "slab_gap_eV": 3.533, "highest_filled_state_shares": {"O": 0.78, "Si": 0.03, "Hf": 0.0, "Bi": 0.16, "Ca": 0.03}, "lowest_empty_state_shares": {"O": 0.39, "Si": 0.0, "Hf": 0.61, "Bi": 0.0, "Ca": 0.0}, "threshold_shift_V": 0.549, "largest_force_left_eV_per_angstrom": 0.039, "dopants": {"Bi": {"effective_coordination_number": 3.61, "oxygen_bond_angstrom": 2.196, "share_of_its_oxygens_on_Si": 0.71, "share_of_its_oxygens_on_Hf": 0.14}, "Ca": {"effective_coordination_number": 4.66, "oxygen_bond_angstrom": 2.287, "share_of_its_oxygens_on_Si": 0.44, "share_of_its_oxygens_on_Hf": 0.44}}, "Si_O_Si_bridges": 40, "oxygens_on_one_Si": 15, "O_O_bonds": 0}, "structure_from_the_learned_potentials": {"cell_angstrom": [10.5, 10.5, 29.0], "elements": "O Si Si O O O Si O O O O Si O Si Si O Si Si O O O Si Si O O O O O O O O O Si O O O Si Si O O O Si O O O O Si O Si O Si O O O O Si O O Si Si O O Si Si O O Si O Si O O O Hf O O Hf O O Hf O O O Hf Hf Hf O O Hf O O Hf O O Hf O O O Hf O O O O O O Hf Hf O O O O O O O O O O O Hf Hf O O O O O O Hf Hf O O Hf O O Hf Hf Hf O O O O Hf O Hf Hf Hf Bi Ca Bi O Bi Ca O Ca O Bi Ca O O O O O O O", "tags": "110111100111101011111011101101111001010000000011000001100111110010010000122122112221122122111222111111122111211212221221112122122211222221111221111111111111111111", "positions_angstrom": [[1.466, 2.38, 9.374], [1.671, 7.918, 9.294], [0.545, 3.571, 8.769], [1.011, 3.963, 13.804], [0.096, 4.544, 9.974], [8.507, 1.591, 9.795], [2.99, 0.576, 13.16], [4.433, 6.752, 5.182], [5.133, 9.379, 5.678], [8.04, 9.486, 10.201], [4.85, 5.477, 9.432], [10.042, 6.02, 10.476], [7.542, 2.538, 12.016], [8.955, 9.348, 6.818], [7.109, 8.76, 14.081], [5.259, 4.156, 5.238], [2.66, 8.579, 11.915], [6.735, 8.959, 11.062], [4.104, 1.689, 13.423], [5.465, 9.67, 10.306], [9.803, 5.817, 12.046], [8.358, 6.497, 8.072], [2.466, 1.447, 8.508], [2.136, 0.201, 14.51], [7.395, 3.681, 16.14], [4.256, 7.725, 7.619], [8.727, 6.377, 9.624], [0.412, 7.35, 10.124], [6.817, 6.023, 7.996], [6.918, 9.565, 12.613], [9.848, 0.506, 12.9], [6.131, 7.45, 14.189], [5.125, 0.451, 9.401], [9.848, 2.943, 7.794], [9.446, 10.3, 8.032], [1.115, 8.958, 12.401], [4.066, 5.213, 5.616], [8.886, 3.698, 15.553], [5.896, 3.523, 7.648], [5.955, 1.586, 5.723], [10.474, 4.151, 5.505], [6.244, 3.152, 6.102], [1.408, 8.662, 7.855], [2.59, 8.597, 5.615], [10.284, 9.016, 5.893], [8.441, 7.936, 7.392], [7.269, 2.477, 10.425], [0.005, 10.435, 10.407], [6.064, 0.06, 6.336], [7.864, 3.404, 5.916], [1.165, 8.214, 6.322], [2.559, 4.74, 5.168], [1.379, 4.453, 7.671], [2.562, 8.825, 10.292], [2.418, 1.274, 7.004], [1.242, 4.994, 6.12], [0.971, 6.608, 6.151], [2.483, 6.53, 9.13], [0.515, 10.417, 11.961], [9.09, 0.071, 9.6], [5.897, 1.701, 10.073], [7.078, 3.993, 9.835], [9.262, 3.897, 6.58], [3.867, 6.323, 8.409], [3.549, 0.863, 9.522], [5.434, 0.229, 7.836], [4.122, 8.143, 6.021], [3.128, 7.119, 12.376], [6.134, 4.733, 8.709], [9.126, 5.378, 7.222], [7.634, 10.082, 6.179], [3.843, 5.244, 7.215], [2.429, 10.249, 16.375], [5.514, 7.798, 22.015], [5.512, 0.021, 21.822], [0.451, 7.707, 18.352], [9.013, 7.798, 22.014], [7.265, 5.312, 23.776], [8.925, 10.494, 19.607], [3.804, 3.82, 19.989], [9.016, 0.021, 21.822], [0.262, 2.871, 23.826], [9.013, 4.019, 23.403], [8.997, 5.272, 19.742], [3.847, 2.365, 18.267], [3.762, 5.312, 23.777], [9.011, 2.547, 22.014], [3.814, 7.54, 18.092], [3.762, 8.12, 23.829], [7.263, 2.87, 23.832], [0.277, 2.478, 18.262], [1.591, 0.821, 18.02], [0.026, 9.197, 19.651], [9.014, 9.268, 23.405], [0.264, 8.12, 23.828], [0.264, 0.062, 23.779], [9.062, 6.695, 18.26], [2.08, 4.987, 19.625], [2.413, 8.726, 18.952], [0.217, 1.246, 20.174], [5.155, 3.81, 17.866], [5.283, 8.766, 18.788], [9.131, 1.27, 18.064], [0.262, 5.312, 23.777], [2.014, 4.018, 23.403], [7.187, 7.822, 18.63], [0.676, 8.938, 16.712], [2.01, 6.337, 18.012], [7.263, 0.061, 23.779], [3.665, 0.904, 20.039], [8.635, 8.303, 14.534], [9.015, 5.272, 21.819], [8.384, 9.228, 17.723], [2.014, 0.021, 21.822], [5.514, 5.272, 21.821], [5.514, 2.547, 22.016], [7.281, 1.222, 20.173], [5.514, 4.019, 23.404], [7.263, 6.683, 22.303], [2.084, 3.496, 18.158], [8.889, 2.44, 14.487], [0.047, 3.975, 19.593], [2.014, 2.546, 22.014], [7.376, 9.209, 20.045], [3.763, 2.871, 23.829], [3.763, 1.432, 22.305], [5.477, 4.968, 19.556], [7.264, 8.12, 23.831], [2.012, 5.272, 21.82], [2.013, 9.268, 23.404], [9.047, 5.132, 14.79], [6.93, 10.071, 15.074], [0.262, 6.682, 22.302], [5.514, 9.268, 23.405], [0.262, 1.432, 22.304], [2.013, 7.798, 22.012], [3.763, 0.062, 23.78], [3.815, 6.376, 19.978], [0.393, 6.45, 20.15], [1.778, 10.382, 19.793], [5.464, 1.092, 18.174], [7.262, 1.432, 22.305], [3.763, 6.683, 22.303], [5.656, 10.481, 19.751], [9.15, 9.95, 15.823], [7.163, 2.474, 17.967], [0.275, 5.927, 13.906], [3.645, 9.701, 12.567], [9.848, 2.677, 12.654], [6.43, 1.323, 13.61], [7.213, 6.512, 20.185], [6.144, 5.471, 15.793], [1.78, 0.985, 12.093], [5.094, 6.202, 12.615], [3.107, 3.308, 14.733], [7.397, 4.121, 19.448], [10.011, 3.46, 16.71], [4.571, 4.951, 14.382], [3.402, 1.611, 16.445], [5.686, 6.435, 17.909], [3.624, 8.704, 16.5], [6.477, 7.415, 11.214]]}, "structure_after_r2SCAN": {"cell_angstrom": [10.5, 10.5, 29.0], "elements": "O Si Si O O O Si O O O O Si O Si Si O Si Si O O O Si Si O O O O O O O O O Si O O O Si Si O O O Si O O O O Si O Si O Si O O O O Si O O Si Si O O Si Si O O Si O Si O O O Hf O O Hf O O Hf O O O Hf Hf Hf O O Hf O O Hf O O Hf O O O Hf O O O O O O Hf Hf O O O O O O O O O O O Hf Hf O O O O O O Hf Hf O O Hf O O Hf Hf Hf O O O O Hf O Hf Hf Hf Bi Ca Bi O Bi Ca O Ca O Bi Ca O O O O O O O", "tags": "110111100111101011111011101101111001010000000011000001100111110010010000122122112221122122111222111111122111211212221221112122122211222221111221111111111111111111", "positions_angstrom": [[1.429, 2.356, 9.343], [1.675, 7.998, 9.323], [0.545, 3.571, 8.769], [0.795, 4.299, 13.844], [0.108, 4.57, 9.959], [8.306, 1.593, 9.665], [2.625, 1.112, 13.047], [4.433, 6.752, 5.182], [5.133, 9.379, 5.678], [7.822, 9.476, 9.983], [4.84, 5.457, 9.416], [10.052, 6.057, 10.422], [7.394, 2.547, 11.998], [8.955, 9.348, 6.818], [6.846, 9.084, 14.017], [5.259, 4.156, 5.238], [2.475, 8.967, 11.982], [6.607, 8.934, 10.94], [3.743, 2.241, 13.12], [5.27, 9.647, 10.292], [9.824, 5.933, 11.985], [8.358, 6.497, 8.072], [2.345, 1.386, 8.436], [1.844, 1.009, 14.479], [7.063, 4.585, 16.096], [4.256, 7.725, 7.619], [8.703, 6.373, 9.621], [0.386, 7.394, 10.058], [6.817, 6.023, 7.996], [6.824, 9.64, 12.432], [9.608, 0.803, 13.064], [5.871, 7.785, 14.147], [5.034, 0.444, 9.376], [9.848, 2.943, 7.794], [9.446, 10.3, 8.032], [0.937, 9.291, 12.517], [4.066, 5.213, 5.616], [8.524, 4.434, 15.474], [5.896, 3.523, 7.648], [5.955, 1.586, 5.723], [10.474, 4.151, 5.505], [6.244, 3.152, 6.102], [1.408, 8.662, 7.855], [2.59, 8.597, 5.615], [10.284, 9.016, 5.893], [8.441, 7.936, 7.392], [7.163, 2.477, 10.408], [-0.318, 10.498, 10.536], [6.064, 0.06, 6.336], [7.864, 3.404, 5.916], [1.165, 8.214, 6.322], [2.559, 4.74, 5.168], [1.379, 4.453, 7.671], [2.375, 9.039, 10.345], [2.213, 1.138, 6.951], [1.242, 4.994, 6.12], [0.971, 6.608, 6.151], [2.563, 6.643, 9.239], [0.202, 10.684, 12.054], [8.915, 0.085, 9.542], [5.76, 1.667, 10.184], [7.044, 3.988, 9.834], [9.262, 3.897, 6.58], [3.867, 6.323, 8.409], [3.477, 0.875, 9.425], [5.434, 0.229, 7.836], [4.122, 8.143, 6.021], [3.007, 7.564, 12.513], [6.134, 4.733, 8.709], [9.126, 5.378, 7.222], [7.634, 10.082, 6.179], [3.843, 5.244, 7.215], [1.94, 11.17, 16.4], [5.015, 8.943, 21.994], [5.014, 1.166, 21.8], [-0.058, 8.788, 18.339], [8.515, 8.942, 21.992], [6.767, 6.456, 23.755], [8.434, 11.6, 19.58], [3.344, 4.946, 19.984], [8.517, 1.166, 21.8], [-0.236, 4.016, 23.805], [8.515, 5.164, 23.382], [8.51, 6.392, 19.726], [3.386, 3.436, 18.261], [3.264, 6.457, 23.755], [8.513, 3.692, 21.992], [3.331, 8.607, 18.097], [3.264, 9.265, 23.807], [6.764, 4.015, 23.81], [-0.183, 3.557, 18.239], [1.046, 1.876, 17.982], [-0.457, 10.305, 19.62], [8.516, 10.413, 23.384], [-0.234, 9.265, 23.806], [-0.234, 1.207, 23.757], [8.577, 7.793, 18.239], [1.587, 6.077, 19.621], [1.94, 9.887, 18.841], [-0.266, 2.362, 20.168], [4.703, 4.888, 17.849], [4.776, 9.868, 18.772], [8.642, 2.392, 18.08], [-0.236, 6.457, 23.755], [1.516, 5.163, 23.381], [6.676, 8.939, 18.594], [0.171, 9.975, 16.681], [1.514, 7.422, 18.033], [6.765, 1.206, 23.757], [3.172, 2.037, 20.006], [8.324, 8.83, 14.688], [8.517, 6.416, 21.797], [7.877, 10.311, 17.693], [1.516, 1.166, 21.8], [5.016, 6.417, 21.799], [5.016, 3.692, 21.994], [6.79, 2.334, 20.162], [5.016, 5.163, 23.382], [6.764, 7.828, 22.281], [1.632, 4.556, 18.197], [8.648, 2.986, 14.676], [-0.447, 5.105, 19.542], [1.516, 3.691, 21.992], [6.876, 10.32, 20.017], [3.265, 4.016, 23.808], [3.265, 2.576, 22.283], [4.999, 6.088, 19.565], [6.766, 9.265, 23.809], [1.514, 6.417, 21.798], [1.515, 10.413, 23.382], [8.767, 5.645, 14.426], [6.435, 10.495, 14.768], [-0.236, 7.827, 22.281], [5.016, 10.413, 23.384], [-0.236, 2.577, 22.282], [1.515, 8.943, 21.99], [3.265, 1.207, 23.758], [3.313, 7.504, 19.995], [-0.11, 7.578, 20.143], [1.272, 11.494, 19.762], [5.017, 2.179, 18.167], [6.764, 2.577, 22.283], [3.264, 7.828, 22.281], [5.169, 11.578, 19.74], [8.621, 10.74, 15.65], [6.708, 3.557, 18.002], [0.154, 6.274, 13.857], [3.376, 10.214, 12.583], [9.562, 3.021, 12.809], [5.761, 1.232, 12.933], [6.726, 7.646, 20.167], [5.546, 6.176, 15.949], [1.401, 1.322, 11.978], [4.848, 6.453, 12.641], [2.851, 3.738, 14.594], [6.905, 5.247, 19.452], [9.671, 4.486, 16.638], [4.164, 5.482, 14.431], [2.95, 2.508, 16.511], [5.18, 7.507, 17.92], [3.149, 9.646, 16.438], [6.373, 7.403, 11.148]]}, "run_times": ["melt and quench of 2 cells with the learned potential PET-MAD, 64 runs (162 atoms): 3,067 to 6,773 s each on 4 vCPUs (AMD EPYC, Intel Xeon).", "r²SCAN relaxation, 128 runs (162 atoms): 112 to 903 s each on 16 vCPUs (AMD EPYC, Intel Xeon).", "HSE06 single point, 4 runs (162 atoms): 463 to 796 s each on 16 vCPUs (AMD EPYC)."]}